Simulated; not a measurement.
{"formula": "Sr2Cu2O5", "space_group": "Pbam", "property": "Seebeck coefficient against doping and temperature", "of": {"carriers": "electrons"}, "method": {"name": "Boltzmann equation at a constant relaxation time, on HSE06's bands with spin–orbit coupling, as our own script fitted them to its levels and r²SCAN's", "program": "The DFT code and BoltzTraP2 26.3.1", "known_error": "In our tests on five undoped semimetals at 300 K, it had the wrong sign in two, and missed the measured coefficients by 8 to 79 μV/K, while it gave another, Fe₂VAl, a false gap of about 1 eV. In later tests with the DFT code on ScAs and WSi₂, whose bands overlap by over 1 eV, it had the right signs, and missed their small coefficients by up to 7 μV/K. Our only test on a doped crystal whose bands overlap by over 0.1 eV in r²SCAN was Cu₃SbSe₄, which is really a semiconductor, and there it missed measured coefficients by up to 370 μV/K."}, "notes": ["BoltzTraP2 interpolated the bands from 238 k-points that symmetry leaves distinct, and misses further points near the edges by about 3 meV.", "The undoped values hang on the gap, and the coefficient above all on the assumption that electrons and holes have the same relaxation time. At 300 K they hold only for a perfect crystal, since a real one's defects can outnumber so few carriers.", "Each mass is that of one parabolic band with as many electrons and the same conductivity or Seebeck coefficient. Those are of the electrons alone, and count the undoped crystal's own among them.", "The values without an axis are for grains of all orientations side by side.", "While one sign of carrier conducts, the coefficient depends on how the relaxation time changes with energy, and not on its length. The second set of values has scattering in proportion to the density of states, which in doped crystals missed measurements by more, nearly always falling short, and sometimes had the wrong sign.", "Doping only moves the Fermi level in the static crystal's bands, which is crude at 10²¹ per cm³. Phonon drag and polarons are left out, and whether the crystal can be so doped or so heated isn't calculated."], "caution": "Some of these results are doubtful; see the notes after them.", "values": {"net_doping_per_cm3": [1e+18, 1e+19, 1e+20, 1e+21], "seebeck_coefficient_microvolt_per_K": {"300 K": [-400, -221, -104, -38], "600 K": [-203, -285, -183, -66], "900 K": [-174, -196, -221, -89]}, "seebeck_coefficient_with_scattering_by_density_of_states_microvolt_per_K": {"300 K": [-325, -144, -55, -25], "600 K": [-264, -228, -98, -32], "900 K": [-201, -197, -138, -46]}, "seebeck_coefficient_by_axis_microvolt_per_K": {"a": {"300 K": [-390, -218, -102, -26], "600 K": [56, -171, -167, -39], "900 K": [30, -10, -166, -57]}, "b": {"300 K": [-383, -207, -85, -37], "600 K": [-129, -240, -152, -55], "900 K": [-82, -112, -181, -73]}, "c": {"300 K": [-405, -224, -107, -39], "600 K": [-286, -313, -189, -69], "900 K": [-233, -245, -233, -94]}}, "conductivity_over_relaxation_time_1e18_per_ohm_m_s": {"300 K": [0.075, 0.71, 6.2, 52], "600 K": [0.46, 0.82, 6.2, 49], "900 K": [2.3, 2.5, 6.3, 46]}, "conductivity_over_relaxation_time_by_axis_1e18_per_ohm_m_s": {"a": {"300 K": [0.028, 0.27, 2.2, 13], "600 K": [0.25, 0.33, 2.1, 12], "900 K": [1.1, 1.1, 2.1, 11]}, "b": {"300 K": [0.032, 0.29, 2.2, 12], "600 K": [0.18, 0.29, 1.9, 11], "900 K": [0.76, 0.81, 1.8, 10]}, "c": {"300 K": [0.17, 1.6, 14, 130], "600 K": [0.95, 1.8, 14, 120], "900 K": [5.0, 5.5, 15, 120]}}, "undoped_seebeck_coefficient_microvolt_per_K": {"300 K": -252, "600 K": -179, "900 K": -171}, "undoped_seebeck_coefficient_with_scattering_by_density_of_states_microvolt_per_K": {"300 K": -470, "600 K": -265, "900 K": -202}, "undoped_seebeck_coefficient_by_axis_microvolt_per_K": {"a": {"300 K": 172, "600 K": 93, "900 K": 34}, "b": {"300 K": -152, "600 K": -101, "900 K": -78}, "c": {"300 K": -422, "600 K": -272, "900 K": -231}}, "undoped_conductivity_over_relaxation_time_1e18_per_ohm_m_s": {"300 K": 0.0092, "600 K": 0.43, "900 K": 2.2}, "undoped_conductivity_over_relaxation_time_by_axis_1e18_per_ohm_m_s": {"a": {"300 K": 0.0059, "600 K": 0.25, "900 K": 1.1}, "b": {"300 K": 0.0044, "600 K": 0.17, "900 K": 0.75}, "c": {"300 K": 0.017, "600 K": 0.88, "900 K": 4.9}}, "undoped_carriers_of_each_sign_per_cm3": {"300 K": 9.1e+16, "600 K": 5.1e+18, "900 K": 3e+19}, "fermi_level_above_the_conduction_band_bottom_eV": {"300 K": [-0.06, 0.01, 0.12, 0.36], "600 K": [-0.09, -0.05, 0.09, 0.36], "900 K": [-0.06, -0.05, 0.05, 0.34]}, "conductivity_mass_in_electron_masses": {"300 K": [0.38, 0.4, 0.45, 0.55], "600 K": [0.44, 0.44, 0.46, 0.57], "900 K": [0.48, 0.48, 0.49, 0.61]}, "seebeck_mass_in_electron_masses": {"300 K": [0.5, 0.53, 0.81, 1.3], "600 K": [0.74, 0.76, 0.89, 1.1], "900 K": [0.92, 0.92, 0.97, 1.1]}, "highest_power_factor_over_relaxation_time_1e10_W_per_m_K2_s": {"300 K": 9.5, "600 K": 27, "900 K": 45}, "doping_at_that_power_factor_per_cm3": {"300 K": 6e+20, "600 K": 4e+20, "900 K": 5e+20}, "seebeck_coefficient_at_that_power_factor_microvolt_per_K": {"300 K": -52, "600 K": -104, "900 K": -136}, "with_a_coefficient_of_at_least_100_microvolt_per_K": {"highest_power_factor_over_relaxation_time_1e10_W_per_m_K2_s": {"300 K": 6.9}, "doping_at_that_power_factor_per_cm3": {"300 K": 1e+20}, "seebeck_coefficient_at_that_power_factor_microvolt_per_K": {"300 K": -101}}, "gap_of_these_bands_eV": 0.29}, "structure": {"cell": {"a": 5.481, "b": 10.898, "c": 3.695}, "sites": [["Sr", "4g", 0.2168, 0.1348, 0], ["Cu", "4h", 0.2436, 0.3783, 0.5], ["O", "2b", 0, 0, 0.5], ["O", "4g", 0.2022, 0.4027, 0], ["O", "4h", 0.0105, 0.732, 0.5]], "relaxed_in": "r²SCAN", "starting_structure": "a calculated one from the Materials Project"}, "ground_state": {"method": "r²SCAN", "program": "dft", "energy_above_hull_meV_per_atom": 55, "magnetic_order": "none"}, "notes_on_the_results": {"notes": ["The bands are r²SCAN's, corrected by a fit to HSE06's own levels at 66 k-points. Near the edges the fit misses a point that is left out of it by about 23 meV, on average.", "The bands have a gap of 0.29 eV, against an overlap of 0.34 eV in r²SCAN with spin–orbit coupling. HSE06 was made self-consistent on a thin k-mesh, which can widen a narrow gap by about 0.05 eV.", "Within 0.3 eV of their bottom, the conduction bands have minima at Γ (one valley). Near the valence band's top the fit misses one of HSE06's own levels by 79 meV.", "If the real crystal has a gap, even HSE06 may leave it too narrow or closed, since the structure was relaxed without one, which can move the bonds that set it.", "The undoped crystal's own electrons and holes change the coefficient by 10 μV/K or more up to 10¹⁹ per cm³ at 600 K and up to 10²⁰ at 900 K, and the second set's often at heavier doping and lower temperature too. Those values hang on the gap, and on giving electrons and holes the same relaxation time.", "The highest power factor is sought among the dopings of 10¹⁷ to 10²¹ per cm³ that give the coefficient the carriers' own sign, and leave the Fermi level within 0.5 eV of the gap. At 300 K its coefficient is under 100 μV/K in size, so the carriers' own conduction of heat would leave a poor thermoelectric.", "The remaining notes are on the crystal's structure and ground state.", "Learned potentials relaxed some other structures of this formula and put them higher, and DFT didn't calculate them, so one may still be lower.", "By the formula's charges, there are holes on its Cu or its anions, which r²SCAN may spread too far. So the real crystal may have moments or a gap, as most other salts with such holes do in our calculations."]}, "run_times": {"this_property": ["r²SCAN+SOC single point with band energies, 11 runs (18 atoms, 240 k-points): from 32 s (bands at 15 k-points) to 67 s (bands at 83 k-points) on 16 vCPUs, summing to 8.7 min.", "Gaussian-process model of a hybrid's correction to the bands, 5 runs: 2 to 5 s each on 4 vCPUs (AMD EPYC), summing to 18 s.", "HSE06+SOC single point with band energies, 8 runs (18 atoms, 30 k-points, light settings): from 79 s to 88 s (both of those: bands at 6 k-points) on 32 vCPUs (AMD EPYC), summing to 11 min.", "BoltzTraP2, band interpolation and Boltzmann transport (18 atoms, 14 bands, 238 irreducible k-points): 6 s on 4 vCPUs (AMD EPYC).", "BoltzTraP2, band interpolation and search for valleys (18 atoms, 14 bands, 238 irreducible k-points): 3 s on 4 vCPUs (AMD EPYC).", "Together these used 8.3 vCPU-hours."]}}